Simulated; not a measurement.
{"formula": "Ti5Ir4Ga", "space_group": "P4/mmm", "property": "optical response and colour of a metal", "method": {"name": "r²SCAN", "program": "dft", "known_error": "In our tests on 21 metals, its reflectance near 633 nm missed the measured one by 4 percentage points in the median, but by 19 to 28 in copper, TiN and AuAl₂, and in an earlier test by 38 in VN."}, "notes": ["The spectrum is that of independent particles, without local fields or spin–orbit coupling. The free electrons' damping isn't calculated, but taken as 0.1 eV. The transitions between bands are smeared by 0.1 eV, and their lifetimes, which would smooth peaks and dips, are left out.", "A reflectance is a flat surface's at normal incidence, and the colour is that of its mirror reflection in daylight. They and ε are means over polarisations. The film is free-standing and has that mean ε, and the sunlight is AM1.5G. The sphere is far smaller than the wavelength, and a value for a range is a mean over photon energy. The dip is the lowest clear local minimum from 390 to 750 nm, and its place is only rough.", "These are the figures of the magnetic order that is given, and can change much with that order. The plasma energy and colour can be far off if the moments are false.", "The lowest plasmon is taken as the first energy at which ε₁ rises through zero with an ε₂ under 2, or under 5 if that zero is sharp. The strongest peak of energy loss can lie far higher. Over 8 eV ε₁ often grazes zero, so the plasmon can be many eV wide, and another zero could have counted. Its energy hasn't been tested against measurement."], "caution": "The crystal's structure or ground state is in some doubt; see the notes after the results.", "values": {"unscreened_plasma_energy_of_free_electrons_eV": 4.89, "least_unscreened_plasma_energy_over_polarisations_eV": 3.05, "polarisation_of_plasmon_and_onset": "across c", "lowest_plasmon_eV": 12.73, "interband_onset_eV": null, "reflectance_percent": {"450 nm": 51, "550 nm": 46, "633 nm": 46, "650 nm": 47}, "permittivity_at_633_nm": {"ε1": 4.1, "ε2": 14}, "dip_in_reflectance": {"wavelength_nm": 600, "reflectance_percent": 45}, "interband_ε2": {"0.5 eV": 94, "0.75 eV": 51, "1 eV": 34, "1.25 eV": 27, "1.5 eV": 19, "2 eV": 14, "3 eV": 19, "5 eV": 13}, "colour_CIELAB": {"L*": 74, "a*": 0, "b*": -4, "C*": 4}, "sunlight_absorbed_by_an_opaque_piece_percent": 40, "daylight_through_a_10_nm_film_percent": 25, "width_of_hyperbolic_range_eV": 0.0, "absorption_of_a_small_sphere_in_water_um2_per_um3": {"400 to 700 nm": 12, "700 to 1350 nm": 5.8}, "mean_interband_ε2_from_800_to_2500_nm": 41}, "structure": {"cell": {"a": 3.238, "c": 14.353}, "sites": [["Ti", "1a", 0, 0, 0], ["Ti", "2g", 0, 0, 0.1984], ["Ti", "2g", 0, 0, 0.397], ["Ir", "2h", 0.5, 0.5, 0.1005], ["Ir", "2h", 0.5, 0.5, 0.3013], ["Ga", "1d", 0.5, 0.5, 0.5]], "relaxed_in": "r²SCAN", "starting_structure": "a calculated one from the Alexandria database"}, "ground_state": {"method": "r²SCAN", "program": "dft", "energy_above_hull_meV_per_atom": 99, "magnetic_order": "ferromagnetic", "kind_of_order_is_decided_in_this_method": false}, "notes_on_the_results": {"notes": ["The free electrons' plasma energy is 4.89 eV (5.6 across c and 3.1 along c). The plasmon is given for light polarised across c, where the crystal conducts best. That polarisation's ε₁ first rises through zero at 1.94 eV, but with an ε₂ of 13 that is too damped to count as a plasmon. The lowest zero that is sharp, or has little loss, is the plasmon at 12.73 eV.", "Up to 8 eV, the mean ε₂ of the transitions between bands has a local peak of 21 at 2.8 eV. For light polarised across c, the ε₂ of the transitions between bands is already over 1 at 0.3 eV, the lowest energy that is looked at, so no onset is given. A clear window, in which it stays under 1 just above the plasmon, is looked for only where the plasmon lies under 5 eV.", "Between 0.5 and 5 eV, a small sphere of it in water absorbs with its most prominent peak at 1.84 eV, where its cross-section for each volume is 13 μm² per μm³ and ε is −2.2 + 13i for the polarisation that absorbs most. By 5 eV that cross-section has risen further, to 40. The sphere's plasmon needs ε₁ near −3.5 and a small ε₂.", "From 2.73 eV to 3.20 eV, ε₁ is negative for one polarisation and positive for another, and that is the widest of several such stretches. But to count as hyperbolic it has to be larger in size than ε₂ in both, and no such range is 0.05 eV wide. Within that stretch it comes nearest at 2.96 eV, where ε is 5.7 + 19i across c and −2.6 + 21i along c.", "The remaining notes are on the crystal's structure and ground state.", "The magnetic order is undecided, since the lowest states are too close to rank with confidence. DFT often gives a metal weak moments that the real one lacks, so this one's may not be real."]}, "run_times": {"this_property": ["r²SCAN single point with independent-particle optics (10 atoms, 576 k-points, 288-point k-mesh for the optics, 169 bands, k·p interpolation between the k-points, spin-polarised): 7.1 min on 4 vCPUs (Intel Xeon)."]}}